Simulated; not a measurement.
{"what": "One H atom of 5 eV hits bare TiN(100), along the normal, as an ion from a plasma would", "aimed_at": "a point 0.1 Å from the highest Ti atom", "series": "Other records change one of the energy, the projectile, the angle, the aim and the surface.", "method": "Born–Oppenheimer dynamics on r²SCAN forces from plane-wave PAW DFT in VASP, at a cutoff of 400 eV, with the PAW files Ti_sv_GW, N_GW_new and H_GW, the Γ point, Gaussian smearing of 0.2 eV and no dipole correction. Our script moved the atoms by velocity Verlet, with a varying time step. The slab was relaxed in r²SCAN, to forces of 0.03 eV/Å, and starts at rest, with no thermal or zero-point motion. The H arrives as a neutral atom with 5 eV far from the surface, and stands for an ion that has been neutralised on its way in. It starts 1.0 Å beyond a bond's length, without spin, which the metal would soon quench, and at the speed that gives the total energy of the spin-polarised atom far away. The atoms at the slab's back are on weak springs, with friction and a mass of at least 16 daltons, so that they take up the shock as a deep solid would. Atoms over 5.3 Å to the side of the first contact have a weaker friction, which takes up what would have spread sideways, unless the projectile has touched them or they're off their sites. Spin-polarised states are tried as atoms come loose, but only for H and for those with two or more unpaired electrons when free, and not always for fast ones, which can be taken out from 1 Å beyond a bond's length. If a trial's state is lower, and the atom or group that gains the moment is loose, that gets the difference back as motion, having been pulled back by too high a state. Otherwise the difference is lost. Whatever comes clear of the slab is taken out of the cell, and its energy is corrected for the rest of its way by calculating it and the slab apart. The run ends 60 fs after the last atom had 1 eV or was on its way out, or at a limit of time or steps. It goes on for up to 510 fs after the hardest collision while a halogen, or a projectile heavier than He, is driven in and most of the energy is potential, since it may then rebound. If a bond has changed, an atom other than H is over 2 Å from its place, or the slab has gained or lost an atom, it's then relaxed with its back held, which is a sudden quench.", "surface": "The slab was cut from the bulk crystal, with 4 atomic layers. The lowest 2 are held at the bulk's places. For this impact it was repeated sideways, to 2.5 times the area and thickened by 2.1 Å of its crystal. The cell is Ti₁₀₀N₁₀₀, over 178 Å², and 8.5 Å thick. Here only 40 atoms count as its back, and the rest are free.", "known_errors": "This is one trajectory, and no yield or mean. The first collision changes smoothly with the aim and the energy, but what leaves and what damage stays can change wholly with a shift of a few tenths of an Å, as a real surface's vibrations would bring. The surface is undamaged, where one under a plasma is soon disordered. The electrons stay in their ground state, so an ion's neutralisation energy and any heating of the electrons are left out. For H on a metal the loss to the electrons may well be larger than the loss to the atoms that is calculated here: in simulations with electronic friction, H of 2.76 eV on W(110) gave the atoms only 3 to 16% of its mean loss (Martin-Barrios et al., Phys. Chem. Chem. Phys. 24, 20813 (2022)). The usual cells' sizes and frictions were tested with the learned potential NEP89 and a ZBL repulsion, on 780 impacts of Ar at 25 to 75 eV on 13 surfaces, against cells of about 800 to 1,500 atoms, which for the amorphous ones were wider but no deeper. The projectile's fate was the same in 97%, and the energy that it kept differed by a mean 0.4% of the impact's. Where either cell lost an atom off its top, both lost as many in about 70%. The counts of broken bonds differed by 28% of their mean. This sort of impact hasn't been checked against measurements.", "doubts": ["Some of these results are doubtful; see the notes after them."], "depths": "Depths count down from the host's top, which is the highest atom of its own elements in the slab at rest, outside any loose molecule, and are negative above that. Bonds are judged by distance.", "first_atoms_near_the_line_of_flight_in_r²SCAN": [{"atom": "Ti", "depth_Å": 0.18, "off_the_line_by_Å": 0.1, "bonded_to": "5 N", "its_shortest_bond_Å": 1.99, "Bader_charge_e": 1.83}, {"atom": "N", "depth_Å": 2.16, "off_the_line_by_Å": 0.1, "bonded_to": "6 Ti", "its_shortest_bond_Å": 1.99, "Bader_charge_e": -1.83}, {"atom": "Ti", "depth_Å": 4.26, "off_the_line_by_Å": 0.1, "bonded_to": "6 N", "its_shortest_bond_Å": 2.1, "Bader_charge_e": 1.81}, {"atom": "N", "depth_Å": 6.42, "off_the_line_by_Å": 0.1, "bonded_to": "6 Ti", "its_shortest_bond_Å": 2.03, "Bader_charge_e": -1.8}], "outcome_in_r²SCAN": "The H is reflected, and keeps 4.67 eV (93.5% of its energy). Nothing else leaves within 75 fs. No bond is left broken or new.", "the_trajectory_in_r²SCAN": {"fs": 75, "steps": 72, "the_projectile's_greatest_depth_Å": -0.86, "its_closest_approaches_Å": {"N": 2.2, "Ti": 1.03}, "what_came_clear": [{"what": "H", "through": "the top", "clear_after_fs": 13, "kinetic_energy_far_away_eV": 4.67, "degrees_from_the_normal": 9, "turned_by_degrees": 171, "cost_of_the_rest_of_its_way_when_taken_out_eV": 0.58}], "greatest_kinetic_energy_of_one_of_the_slab's_atoms_eV": {"Ti": {"in_the_trajectory": 0.19, "from_a_head-on_collision_of_two_free_atoms": 0.4}, "N": {"in_the_trajectory": 0.06, "from_a_head-on_collision_of_two_free_atoms": 1.25}}, "where_the_energy_is_at_the_end_eV": {"the_motion_of_all_that_left": 4.67, "the_motion_of_all_that_stayed": 0.14, "potential_energy": 0.13, "taken_up_by_friction": 0.0, "lost_by_the_total's_error": 0.04}, "some_steps": {"columns": ["fs", "the projectile's depth, Å", "its kinetic energy, eV", "its nearest atom, Å", "the slab's kinetic energy, eV", "the potential energy, eV"], "rows": [[0.3, -2.66, 5.68, "Ti 2.84", 0.0, -0.69], [2.1, -2.03, 6.4, "Ti 2.20", 0.01, -1.42], [3.9, -1.4, 6.45, "Ti 1.57", 0.03, -1.51], [6.1, -0.86, 0.11, "Ti 1.03", 0.06, 4.88], [7.1, -0.96, 2.41, "Ti 1.14", 0.19, 2.39], [9.2, -1.6, 6.44, "Ti 1.81", 0.28, -1.74], [11.0, -2.22, 5.82, "Ti 2.45", 0.25, -1.11], [52.2, null, null, null, 0.14, 0.14]]}}, "the_hardest_collision": {"about": "The step with the greatest force on the projectile, before anything had left. Its potential energy counts from the slab at rest and the projectile far away, and is a single point in each method on r²SCAN's structures. ", "fs": 6.1, "depth_Å": -0.86, "nearest_atom": "Ti", "distance_Å": 1.03, "r²SCAN_force_eV_per_Å": 29.1, "the_projectile's_kinetic_energy_eV": 0.11, "potential_energy_eV": {"r²SCAN": 4.87, "r²SCAN+rVV10": 4.86, "PBEsol": 4.9, "RPBE": 5.17}, "the_methods'_spread": "0.31 eV, which is 6% of the impact's energy"}, "starting_structure": {"about": "36 atoms at and beneath the first contact, relaxed in r²SCAN. All places are in Cartesian Å, with x and y from the aim, and z from the host's top. The line of flight crosses x = y = 0 at z = -0.18.", "cell": [[12.673, 4.224, 0.0], [-4.224, 12.673, 0.0], [0.0, 0.0, 22.5]], "atoms": ["N 2.02 -0.03 0.00", "N -0.09 2.08 0.00", "N -0.09 -2.15 0.00", "N -2.21 -0.03 0.00", "N 4.13 2.08 0.00", "N 2.02 4.19 0.00", "N 4.13 -2.15 0.00", "N 2.02 -4.26 0.00", "N -2.21 4.19 0.00", "Ti -0.09 -0.03 -0.18", "Ti 2.02 2.08 -0.18", "Ti 2.02 -2.15 -0.18", "Ti -2.21 2.08 -0.18", "Ti -2.21 -2.15 -0.18", "Ti 4.13 -0.03 -0.18", "Ti -0.09 4.19 -0.18", "Ti -0.09 -4.26 -0.18", "Ti -4.32 -0.03 -0.18", "N -0.09 -0.03 -2.16", "N 2.02 2.08 -2.16", "N 2.02 -2.15 -2.16", "N -2.21 2.08 -2.16", "N -2.21 -2.15 -2.16", "N 4.13 -0.03 -2.16", "N -0.09 4.19 -2.16", "N -0.09 -4.26 -2.16", "N -4.32 -0.03 -2.16", "Ti 2.02 -0.03 -2.18", "Ti -0.09 2.08 -2.18", "Ti -0.09 -2.15 -2.18", "Ti -2.21 -0.03 -2.18", "Ti -0.09 -0.03 -4.26", "N 2.02 -0.03 -4.28", "N -0.09 2.08 -4.28", "N -0.09 -2.15 -4.28", "N -2.21 -0.03 -4.28"]}, "notes_on_the_results": {"doubts": ["The total energy's final error, of 0.04 eV (under 1% of the impact's energy), is over a tenth of the little that the projectile lost."]}, "run_times": ["r²SCAN relaxation in VASP, 2 runs (200 atoms): 3,911 to 8,617 s each on 32 vCPUs (AMD EPYC).", "single points of a free atom or molecule in VASP, in several spin states (r²SCAN) (1 atoms): 30 s on 16 vCPUs (AMD EPYC).", "a leg of a r²SCAN trajectory in VASP, 2 runs (201 atoms): 7,774 to 12,050 s each on 32 vCPUs (AMD EPYC).", "single points in VASP (r²SCAN, r²SCAN+rVV10, PBEsol, RPBE), 2 runs (200 to 201 atoms): 1,499 to 2,329 s each on 32 vCPUs (AMD EPYC).", "single points of a free atom or molecule in VASP, in several spin states (r²SCAN, r²SCAN+rVV10, PBEsol, RPBE) (1 atoms): 65 s on 16 vCPUs (AMD EPYC).", "r²SCAN single point in VASP, with Bader's charges by critic2 (200 atoms): 1,158 s on 32 vCPUs (AMD EPYC)."]}